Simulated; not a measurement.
{"formula": "TmAu2", "space_group": "I4/mmm", "property": "formation and cohesive energy", "units": {"formation energy": "eV per atom"}, "notes": ["The measured volume is a single paper's, mostly at room temperature, and other papers' can differ from it by 1 or 2%.", "These energies are for 0 K, without zero-point motion, and without spin–orbit coupling unless their method names it.", "The starting structure is a measured one from the Crystallography Open Database, with 3 atoms in the primitive cell.", "Our PAW files hold the 4f electrons of Tm in the core, as those of a trivalent ion, so its 4f moments and levels are left out unless a method treats that shell by name.", "A method without structure_from relaxed the crystal itself. Its time sums all of its runs on this crystal, with any search of magnetic orders. A method with structure_from starts from that ground state, whose runs its time leaves out, and so does one with relaxed_again_from, which then relaxes the crystal by its own method. Runs on elements and free atoms, which many crystals share, are mostly left out too. Machines differ, so like runs' times can differ severalfold. K-points are counted before symmetry."], "calculated": {"learned potentials": [{"method": "MACE-MPA-0 (a learned potential that was trained on PBE), at its own relaxed structure and not DFT's", "program": "UPET 0.3.1; MACE 0.3.16; ASE 3.30", "values": {"formation energy": -0.886}, "vCPU_hours": 0.12, "longest_run": "The learned potentials MACE-MPA-0, PET-MAD, PET-OMat and PET-OMATPES, relaxation in each (1 atom): 28 s on 4 vCPUs (AMD EPYC)", "time_is_shared_with": ["PET-OMat"]}, {"method": "PET-OMat (a learned potential that was trained on PBE), at its own relaxed structure and not DFT's", "program": "UPET 0.3.1; MACE 0.3.16; ASE 3.30", "values": {"formation energy": -0.906}, "vCPU_hours": 0.12, "longest_run": "The learned potentials MACE-MPA-0, PET-MAD, PET-OMat and PET-OMATPES, relaxation in each (1 atom): 28 s on 4 vCPUs (AMD EPYC)", "time_is_shared_with": ["MACE-MPA-0"]}], "the local density approximation": [{"method": "LDA", "program": "our DFT code", "notes": ["Its PAW files were made for PBE, and in tests two programs' LDA formation energies typically differed by 0.01 eV per atom, and by 0.02 in oxides."], "values": {"formation energy": -0.948}, "volume_above_measured_percent": -4.1, "vCPU_hours": 0.066, "longest_run": "Our DFT code, LDA relaxation (3 atoms, 4,000 k-points, 5 steps): 26 s on 4 vCPUs (AMD EPYC)"}], "GGAs": [{"method": "AM05", "program": "VASP 6.6.1", "values": {"formation energy": -0.887}, "volume_above_measured_percent": -1.2}, {"method": "BLYP", "program": "our DFT code", "values": {"formation energy": -0.971}, "volume_above_measured_percent": 11.1, "vCPU_hours": 0.11, "longest_run": "Our DFT code, BLYP relaxation (3 atoms, 3,200 k-points, 7 steps): 37 s on 4 vCPUs (AMD EPYC)"}, {"method": "PBE", "program": "VASP 6.6.1", "values": {"formation energy": -0.898}, "volume_above_measured_percent": 4.3}, {"method": "PBE", "program": "our DFT code", "values": {"formation energy": -0.899}, "volume_above_measured_percent": 4.3, "vCPU_hours": 0.079, "longest_run": "Our DFT code, PBE relaxation (3 atoms, 600 k-points, 7 steps): 28 s on 4 vCPUs (Intel Xeon)"}, {"method": "PBEsol", "program": "our DFT code", "values": {"formation energy": -0.914}, "volume_above_measured_percent": -1.1, "vCPU_hours": 0.091, "longest_run": "Our DFT code, PBEsol relaxation (3 atoms, 3,888 k-points, 4 steps): 50 s on 4 vCPUs (Intel Xeon)"}, {"method": "PBEsol", "program": "VASP 6.6.1", "values": {"formation energy": -0.912}, "volume_above_measured_percent": -1.0}, {"method": "revPBE", "program": "our DFT code", "values": {"formation energy": -0.885}, "volume_above_measured_percent": 6.6, "vCPU_hours": 0.11, "longest_run": "Our DFT code, revPBE relaxation (3 atoms, 3,888 k-points, 4 steps): 60 s on 4 vCPUs (Intel Xeon)"}, {"method": "RPBE", "program": "our DFT code", "values": {"formation energy": -0.88}, "volume_above_measured_percent": 7.6, "vCPU_hours": 0.066, "longest_run": "Our DFT code, RPBE relaxation (3 atoms, 3,888 k-points, 4 steps): 24 s on 4 vCPUs (AMD EPYC)"}], "GGAs with dispersion forces": [{"method": "BEEF-vdW", "program": "VASP 6.6.1", "values": {"formation energy": -0.86}, "volume_above_measured_percent": 6.8}, {"method": "optB86b-vdW", "program": "VASP 6.6.1", "values": {"formation energy": -0.932}, "volume_above_measured_percent": 1.3}, {"method": "optB88-vdW", "program": "VASP 6.6.1", "values": {"formation energy": -0.959}, "volume_above_measured_percent": 3.7}, {"method": "PBE+D3", "program": "our DFT code", "values": {"formation energy": -0.902}, "volume_above_measured_percent": 0.2, "vCPU_hours": 0.074, "longest_run": "Our DFT code, PBE+D3 relaxation (3 atoms, 3,888 k-points, 6 steps): 31 s on 4 vCPUs (AMD EPYC)"}, {"method": "rev-vdW-DF2", "program": "VASP 6.6.1", "values": {"formation energy": -0.935}, "volume_above_measured_percent": 1.7}, {"method": "revPBE+D3", "program": "our DFT code", "values": {"formation energy": -0.879}, "volume_above_measured_percent": -1.2, "vCPU_hours": 0.054, "longest_run": "Our DFT code, revPBE+D3 relaxation (3 atoms, 3,888 k-points, 4 steps): 21 s on 4 vCPUs (AMD EPYC)"}, {"method": "rVV10", "program": "VASP 6.6.1", "values": {"formation energy": -0.898}, "volume_above_measured_percent": 6.9}, {"method": "vdW-DF-cx", "program": "VASP 6.6.1", "values": {"formation energy": -0.927}, "volume_above_measured_percent": -0.4}, {"method": "vdW-DF2", "program": "VASP 6.6.1", "values": {"formation energy": -0.946}, "volume_above_measured_percent": 15.4}, {"method": "vdW-DF3-opt2", "program": "VASP 6.6.1", "values": {"formation energy": -0.938}, "volume_above_measured_percent": 1.2}, {"method": "BEEF-vdW, with its ensemble's spread", "program": "VASP 6.6.1", "relaxed_again_from": "r²SCAN", "uncertainty_of_the_calculation": {"formation energy": 0.13}, "values": {"formation energy": -0.86}}], "meta-GGAs": [{"method": "LAK", "program": "VASP 6.6.1", "values": {"formation energy": -0.873}, "volume_above_measured_percent": 8.3}, {"method": "MS2", "program": "VASP 6.6.1", "values": {"formation energy": -0.879}, "volume_above_measured_percent": -1.3}, {"method": "OFR2", "program": "VASP 6.6.1", "notes": ["In our tests this functional took one or more elements, which it isn't run on, to energies that seem too low by over 0.1 eV per atom. A compound could do the same."], "values": {"formation energy": -0.933}, "volume_above_measured_percent": -0.5}, {"method": "revTPSS", "program": "VASP 6.6.1", "notes": ["In our tests this functional took one or more elements, which it isn't run on, to energies that seem too low by over 0.1 eV per atom. A compound could do the same."], "values": {"formation energy": -0.856}, "volume_above_measured_percent": -0.7}, {"method": "r²SCAN", "program": "our DFT code", "values": {}, "volume_above_measured_percent": 1.6}, {"method": "r²SCAN", "program": "VASP 6.6.1", "values": {}, "volume_above_measured_percent": 1.7}, {"method": "r²SCAN+D3", "program": "our DFT code", "values": {"formation energy": -0.971}, "volume_above_measured_percent": -0.2, "vCPU_hours": 0.084, "longest_run": "Our DFT code, r²SCAN+D3 single point (3 atoms, 512 k-points, light settings): 9 s on 4 vCPUs (Intel Xeon)"}, {"method": "r²SCAN+D4", "program": "our DFT code", "values": {"formation energy": -0.965}, "volume_above_measured_percent": 0.5, "vCPU_hours": 0.096, "longest_run": "Our DFT code, r²SCAN+D4 single point (3 atoms, 512 k-points, spin-polarised, light settings): 12 s on 4 vCPUs (Intel Xeon)"}, {"method": "r²SCAN+rVV10", "program": "our DFT code", "values": {}, "volume_above_measured_percent": -0.2}, {"method": "SCAN", "program": "VASP 6.6.1", "values": {"formation energy": -1.086}, "volume_above_measured_percent": -0.8}, {"method": "r²SCAN+rVV10, corrected for spin–orbit coupling", "program": "our DFT code", "structure_from": "r²SCAN+rVV10", "spin_orbit_shift_from": {}, "values": {}}, {"method": "r²SCAN, corrected for spin–orbit coupling", "program": "our DFT code", "structure_from": "r²SCAN", "spin_orbit_shift_from": {}, "values": {}}], "hybrid functionals": [{"method": "B3LYP", "program": "our DFT code", "values": {"formation energy": -0.991}, "volume_above_measured_percent": 7.6, "vCPU_hours": 0.65, "longest_run": "Our DFT code, B3LYP relaxation (3 atoms, 432 k-points, 6 steps): 2.2 min on 16 vCPUs (AMD EPYC)"}, {"method": "HSE06", "program": "our DFT code", "values": {"formation energy": -0.912}, "volume_above_measured_percent": 2.1, "vCPU_hours": 0.56, "longest_run": "Our DFT code, HSE06 relaxation (3 atoms, 432 k-points, 4 steps): 89 s on 16 vCPUs (AMD EPYC)"}, {"method": "HSE06+D3", "program": "our DFT code", "values": {}, "volume_above_measured_percent": -3.4, "vCPU_hours": 0.67, "longest_run": "Our DFT code, HSE06+D3 relaxation (3 atoms, 432 k-points, 6 steps): 2.1 min on 16 vCPUs (AMD EPYC)"}, {"method": "HSEsol", "program": "our DFT code", "values": {"formation energy": -0.936}, "volume_above_measured_percent": -1.3, "vCPU_hours": 0.54, "longest_run": "Our DFT code, HSEsol relaxation (3 atoms, 432 k-points, 5 steps): 1.8 min on 16 vCPUs (AMD EPYC)"}, {"method": "PBE0", "program": "our DFT code", "values": {}, "volume_above_measured_percent": 2.1, "vCPU_hours": 0.48, "longest_run": "Our DFT code, PBE0 relaxation (3 atoms, 432 k-points, 4 steps): 92 s on 16 vCPUs (AMD EPYC)"}, {"method": "r²SCAN0", "program": "our DFT code", "values": {"formation energy": -0.968}, "volume_above_measured_percent": 0.6, "vCPU_hours": 0.47, "longest_run": "Our DFT code, r²SCAN0 relaxation (3 atoms, 432 k-points, 4 steps): 86 s on 16 vCPUs (AMD EPYC)"}, {"method": "r²SCANh", "program": "our DFT code", "values": {"formation energy": -0.969}, "volume_above_measured_percent": 1.0, "vCPU_hours": 0.59, "longest_run": "Our DFT code, r²SCANh relaxation (3 atoms, 432 k-points, 4 steps): 1.9 min on 16 vCPUs (AMD EPYC)"}, {"method": "HSE06, corrected for spin–orbit coupling", "program": "our DFT code", "structure_from": "HSE06", "spin_orbit_shift_from": {"formation energy": "r²SCAN+SOC in VASP"}, "values": {"formation energy": -0.908}}], "the RPA": [{"method": "RPA", "program": "VASP 6.6.1", "structure_from": "r²SCAN", "uncertainty_of_the_calculation": {"formation energy": 0.06}, "notes": ["The RPA's orbitals, r²SCAN's and not PBEsol's, were chosen here partly because they matched measured energies and volumes slightly better, in tests that may have included this crystal."], "values": {"formation energy": -0.9}}]}, "without_a_value": [{"methods": ["HSE06 in VASP"], "why": "Our set-up doesn't run it."}, {"methods": ["r²SCAN in ABINIT"], "why": "Our set-up doesn't run it."}, {"methods": ["r²SCAN-L in VASP"], "why": "Our set-up doesn't run it."}, {"methods": ["AFQMC on cohesion, on r²SCAN in our DFT code"], "why": "Our set-up doesn't run it: AFQMC isn't set up for Tm, for want of an atomic dataset with which its Hartree–Fock and RPA parts are known to be sound."}, {"methods": ["diffusion Monte Carlo on cohesion, on r²SCAN in our DFT code"], "why": "Our set-up doesn't run it: This tool has no energy for a free atom of Tm."}], "notes_on_the_results": {"notes_on_several_methods": [{"methods": ["r²SCAN", "r²SCAN+rVV10", "r²SCAN+rVV10, corrected for spin–orbit coupling", "r²SCAN, corrected for spin–orbit coupling"]}]}}